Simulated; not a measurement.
{"formula": "Sc3TiSn2C2", "space_group": "P3m1", "property": "Bader charges", "method": {"name": "r²SCAN, with Bader's analysis of the density", "program": "our DFT code", "known_error": "In our tests on over 100 crystals, our DFT code's and VASP's mean charges of an element differed by 0.01 e in the median, and by about 0.3 e at most, in perchlorates, where our DFT code's match a calculation with all the electrons."}, "notes": ["Sites are numbered by element in the order of the structure's list, and are given only where an element's atoms differ by 0.05 e or more.", "A Bader charge is not an oxidation state: in a salt it's usually smaller, and in an alloy it also counts how the atoms share the space.", "Our own script averages the atoms' charges, and gives any maximum of the density on a bond between two like atoms of a non-metal or metalloid to those atoms.", "Electrons between the atoms, as in an electride, count as an atom's unless the density has a maximum there.", "The values leave out spin–orbit coupling.", "The remaining notes are on the crystal's structure and ground state.", "r²SCAN puts grey tin, the reference for Sn, about 0.1 eV per atom too far below white tin, the metal (against the real difference in Mehl et al., arXiv:2010.07168). So a metal's formation energy can be about 0.1 eV too high for each Sn atom, as our fit to measured intermetallics also finds, with a wide scatter. That changes its energy above the hull only where elemental Sn is a competing phase."], "structure": {"cell": {"a": 3.314, "c": 14.52}, "sites": [["Sc", "1a", 0, 0, 0], ["Sc", "1a", 0, 0, 0.3418], ["Sc", "1b", "1/3", "2/3", 0.5097], ["Ti", "1b", "1/3", "2/3", 0.8406], ["Sn", "1a", 0, 0, 0.6828], ["Sn", "1b", "1/3", "2/3", 0.1699], ["C", "1c", "2/3", "1/3", 0.4262], ["C", "1c", "2/3", "1/3", 0.9119]], "relaxed_in": "r²SCAN", "starting_structure": "a calculated one from the Open Quantum Materials Database"}, "values": {"mean_charges_e": {"Sc": 1.62, "Ti": 1.55, "Sn": -1.01, "C": -2.19}, "charges_of_unlike_sites_e": {"Sn1": -0.96, "Sn2": -1.06, "C1": -2.23, "C2": -2.16}, "mean_basin_volumes_Å3": {"Sc": 10.8, "Ti": 10.3, "Sn": 30.9, "C": 16.9}}, "ground_state": {"method": "r²SCAN", "program": "our DFT code", "energy_above_hull_meV_per_atom": 36, "magnetic_order": "none"}, "run_times": {"this_property": ["Our DFT code, r²SCAN single point with Bader charges (8 atoms, 900 k-points): 25 s on 4 vCPUs (AMD EPYC)."]}}